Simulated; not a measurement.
{"formula": "LaOCl", "space_group": "P4/nmm", "property": "refractive index and optical absorption", "method": {"name": "r²SCAN by independent particles, moved to HSE06's gap, without excitons, local fields, phonons or spin–orbit coupling", "program": "dft", "known_error": "In our tests on 54 crystals with direct gaps over 1.2 eV, it missed the refractive index measured below the gap by 3% on average, while Abbe numbers were about a quarter too high, and absorption near the edge was often only half the measured."}, "notes": ["r²SCAN misplaces the f levels of La, so the transitions from or to them are unreliable.", "The remaining notes are on the crystal's structure and ground state.", "The gap in r²SCAN is typically 20 to 30% too narrow, by our tests."], "structure": {"origin_choice": 2, "cell": {"a": 4.119, "c": 6.947}, "sites": [["La", "2c", 0.25, 0.25, 0.1744], ["O", "2a", 0.75, 0.25, 0], ["Cl", "2c", 0.25, 0.25, 0.6317]], "relaxed_in": "r²SCAN", "starting_structure": "a measured one from the Crystallography Open Database"}, "values": {"refractive_index_at_long_wavelengths": 1.96, "electronic_permittivity": 3.85, "refractive_index_at_589_nm": 1.99, "refractive_index_at_589_nm_by_polarisation": {"across c": 2.0, "along c": 1.97}, "birefringence_at_long_wavelengths": 0.029, "birefringence_at_589_nm": 0.03, "abbe_number": 44, "onset_of_direct_absorption_at_1_per_μm_eV": 6.46, "onset_above_band_gap_eV": 0.76, "onset_of_direct_absorption_at_10_per_μm_eV": 6.73, "direct_absorption_at_589_nm_per_μm": 0, "efficiency_of_an_ideal_solar_cell_0.5_μm_thick_by_direct_absorption_percent": 0.0}, "ground_state": {"method": "r²SCAN", "program": "dft", "energy_above_hull_meV_per_atom": 0, "magnetic_order": "none"}, "notes_on_the_results": {"notes": ["Every transition is moved up by 1.14 eV, which makes the least direct gap 5.70 eV, as in HSE06. That is also its band gap.", "The transition across r²SCAN's least direct gap, at Γ, is forbidden or nearly so: its Kane energy 2|p|²/m is under 0.01 eV. The first transition at that point whose mean Kane energy is 1 eV or more lies 0.95 eV higher.", "Direct absorption that is under 1 per μm, but can still matter in a thick piece, begins at the least direct gap of 5.70 eV.", "The polarisations' onsets lie close together: their spread, from where one reaches 1 per μm to where all do, is 0.02 eV.", "Up to 13 eV, the mean ε₂, smoothed, has peaks of 6.1 at 8.7 eV and 7.3 at 10.2 eV.", "The onsets share the error of HSE06's gap. In our tests on crystals other than halides to which it gave 4 to 6 eV, HSE06 missed 14 measured band gaps by 0.4 eV on average, nearly always too narrow, and 28 edges of absorption by as much, either way."]}, "run_times": {"this_property": ["HSE06 single point with band energies (6 atoms, 75 k-points, bands at 7 k-points): 9 s on 16 vCPUs (AMD EPYC).", "r²SCAN single point with independent-particle optics, 2 runs (6 atoms, 128 k-points): 5 s (1 k-point for the optics, 39 empty bands) and 46 s (48 empty bands) on 4 vCPUs (AMD EPYC).", "Together these used 5.8 vCPU-minutes."]}}